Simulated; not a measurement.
{"formula": "MoMnAlC", "space_group": "P-3m1", "property": "magnetocrystalline anisotropy and orbital moments", "method": {"name": "r²SCAN with spin–orbit coupling, in the projected form, by second variation, summed by tetrahedra", "program": "dft", "known_error": "On 20 ferromagnetic metals in our tests, given their measured structures and orders, it had the measured easy direction for 16 and the anisotropy constant within a factor of two for 10, but another order can reverse its sign. r²SCAN has no unique form for spins that can tilt. On 60 random magnets with small cells, in the DFT code but with smearing, older PAW data and coarser k-meshes, the spin–orbit part in its multicollinear form, which we trust less, differed from the projected form's by a median of 21%, and had the other sign for 6. In the projected form, second variation came within 10% of self-consistent runs for 56 of the 58 of those that had both."}, "notes": ["The anisotropy is for 0 K, and includes the dipolar energy. We haven't tested the orbital moments against measurements.", "An element's sites are numbered as they come in the structure.", "The remaining notes are on the crystal's structure and ground state.", "r²SCAN can give a metal moments that are too large, or that the real one lacks, and can choose the wrong order."], "values": {"anisotropy_constant_MJ_per_m3": 0.096, "anisotropy_energy_meV_per_magnetic_atom": 0.029, "easy_axis": "c", "direction_is_clear_of_the_k_point_error": true, "orbital_moments_μB": {"spins along c": {"Mo": -0.001, "Mn": 0.021}, "spins along a": {"Mo": 0.003, "Mn": 0.018}}}, "structure": {"cell": {"a": 2.944, "c": 13.092}, "sites": [["Mo", "2d", "1/3", "2/3", 0.0954], ["Mn", "2d", "1/3", "2/3", 0.42], ["Al", "2d", "1/3", "2/3", 0.7405], ["C", "1a", 0, 0, 0], ["C", "1b", 0, 0, 0.5]], "relaxed_in": "r²SCAN", "starting_structure": "a calculated one from the Open Quantum Materials Database"}, "ground_state": {"method": "r²SCAN", "program": "dft", "energy_above_hull_meV_per_atom": 54, "magnetic_order": "antiferromagnetic"}, "notes_on_the_results": {"notes": ["In the calculated order, spins are parallel out to 10.61 Å, and opposed in all of the Mn–Mn pairs at 11.13 Å and in none at 11.34 Å. The real crystal's pattern can be another.", "Spin–orbit coupling is added to the collinear state by second variation. In r²SCAN the spin moments within atomic spheres are Mn ±2.38, Al ±0.06, C2 ±0.28 μB.", "The easy axis is c. Spins at right angles to it, along a, cost 0.0295 meV per magnetic atom more, so K = 0.096 MJ/m³, to within about 0.005 from the k-points and how they are summed.", "In meV per magnetic atom, the energy along a less that along c is made of +0.136 from spin–orbit coupling in second variation with smearing, −0.001 from removing the smearing and −0.106 from the dipolar fields between the atoms (without a sample's shape). Half the change in each element's spin–orbit energy is Mo −0.026, Mn +0.160, Al +0.001, C +0.000. That splits what two elements cause together equally between them, and would add up to the first part if second order were exact.", "Orbital moments are means over a site's atoms, projected on orthogonalised (Löwdin) atomic orbitals, in second variation, and positive where parallel to the atom's spin.", "The dipolar part is summed over the spin density of the run without spin–orbit coupling. It leaves out each atom's field on itself, taking an atom to be all the points that lie nearest to it. With touching spheres as the atoms, it would be −0.100 meV per magnetic atom, in place of −0.106.", "In its projected form, r²SCAN sees the spin density only along the direction that is being tested, so a tilt of the spins away from that direction has no exchange field.", "The finest k-mesh has 1,800 points. The directions' energies are summed on it by tetrahedra, which have no smearing but converge more slowly with the k-mesh. The density, the spin and orbital moments and the elements' shares have a Gaussian smearing of 0.1 eV. The PAW data and the cutoff, of 528 eV, are the defaults of the DFT code."]}, "run_times": {"this_property": ["r²SCAN single point (16 atoms, 225 k-points, spin-polarised): 33 s on 4 vCPUs (Intel Xeon).", "NumPy and SciPy, dipolar sum over the spin density: 11 s on 4 vCPUs (Intel Xeon).", "r²SCAN single point with force-theorem magnetic anisotropy, continued from the converged state (16 atoms, 225 k-points, 1,800-point k-mesh for the non-self-consistent bands, spin-polarised): 6.8 min on 4 vCPUs (Intel Xeon).", "Together these used 30 vCPU-minutes."]}}